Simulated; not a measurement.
{"material": "P6₃/mmc Cr₂AlC(0001) on P4/nmm Ta₂Se(001)", "family": "joints between two conductors", "design": {"substrate": "Ta2Se", "film": "Cr2AlC", "fit": 1}, "method": "One abrupt interface between two stoichiometric slabs in vacuum, at 0 K, with the film strained to the substrate. Indices are on the axes of each space group's standard setting. Each crystal was relaxed beforehand in r²SCAN+rVV10 in VASP. The learned potential PET-MAD ranked its faces and endings, and with D3 chose the arrangement, and but for magnetic metals and some other magnets set the film's thinning and inner displacements and each slab's far face, which DFT holds as they are. r²SCAN+rVV10 in our DFT code (PAW, 480 eV, dipole correction) relaxed up to 6 Å on each side of the interface, and the same atoms of each slab alone, for up to three pairs of endings. The values are those of the pair with the highest work of separation less the cost of its two cuts, which is the potential's less what the bare slabs gain in DFT.", "check_against_measurements": {"summary": "The works were compared with published values for 30 pairs. The 6 pairs of solid elements, whose values rest on estimated surface energies, were 0.27 J/m² off (root mean square), but the 24 of a metal on a carbide, nitride or boride, mostly measured as liquid drops and then raised by 28% (the median by which the solid metals' calculated surface energies exceed their liquids' measured surface tensions), were 1.3 J/m² too high on average, and their differences hardly beat predicting none (1.15 against 1.26 J/m²). The work functions of 41 faces, nearly all of elements, were 0.31 eV off, and 0.11 eV too low on average. Works between other compounds, and the distance, are unchecked. About a fifth of the library was added after this comparison: most of its magnets, ordered alloys and semimetals, every crystal of over 24 atoms, and those with Pr, Nd or a noble gas.", "properties": {"work of separation": {"bar": "missed, with an error in a change of 1.18 J/m², against a bar of 0.45 and 1.44 for predicting no change", "least_change_taken_as_resolved": "1.45 J/m²"}, "contact potential": {"bar": "missed, with an error in a change of 0.41 eV, against a bar of 0.30 and 0.82 for predicting no change", "least_change_taken_as_resolved": "0.45 eV"}}}, "warnings": ["Cr₂AlC is taken to have no magnetic order, and so has no spin here, whether or not r²SCAN would give it a moment.", "Nothing tests how far the two crystals would react in time, or whether this interface could be grown. Other faces, endings or oxygen contents can give very different values."], "substrate": {"formula": "Ta2Se", "space_group": "P4/nmm", "lattice_lengths_A": [3.366, 3.366, 9.98], "face": "(001)", "cells_in_the_ending": 1, "outer_planes_before_relaxing": "Se, Ta at 1.2 Å, Ta at 2.8 Å", "on_the_relaxed_bare_face": "each element's outermost atom lies at a depth of 0.0 Å for Se and 1.2 Å for Ta", "bare_work_function_eV": 3.73}, "film": {"formula": "Cr2AlC", "space_group": "P6_3/mmc", "lattice_lengths_A": [2.824, 2.824, 12.603], "face": "(0001)", "cells_in_the_ending": 1, "outer_planes_before_relaxing": "Cr, C at 1.1 Å, Cr at 2.1 Å", "on_the_relaxed_bare_face": "each element's outermost atom lies at a depth of 0.0 Å for Cr, 1.0 Å for C and 4.2 Å for Al", "note": "The lattice lengths are the unstrained crystal's, and the bare levels the strained film's.", "bare_work_function_eV": 4.75}, "fit": "5 cells of Cr₂AlC(0001) on 3 of Ta₂Se(001), with [1-100] along [110], in 34.0 Å² and 76 atoms; the film is strained by +1.1% and −2.7% in the plane and +0.3% along its normal", "values": {"work_of_separation_J_per_m2": 2.03, "shortest_distance_across_A": 2.38, "contact_potential_eV": 1.02}, "standard_errors": {}, "definitions": {"work_of_separation_J_per_m2": "The energy to part the interface into two relaxed slabs, with the film still strained.", "shortest_distance_across_A": "The shortest distance between an atom of the substrate and one of the film.", "contact_potential_eV": "The film's work function less the substrate's, on the bare faces that join."}, "search": ["the learned potential PET-MAD, with D3's dispersion, relaxed 32 placings of 2 pairs of endings, and has a work of separation of 2.10 J/m² for this one", "Ta₂Se ends, before relaxing and in one cell of its face, in Se, Ta at 1.2 Å, Ta at 2.8 Å", "Cr₂AlC ends, before relaxing and in one cell of its face, in Cr, C at 1.1 Å, Cr at 2.1 Å"], "other_endings": ["in the same DFT with Cr₂AlC ending in Al, Cr at 2.1 Å, which ranks 1.20 J/m² behind: contact potential +0.77 eV and work of separation 0.77 J/m², with a bare work function of 4.50 eV for Cr₂AlC and Al–Se nearest across (its joined cell's furthest atom, of Ta, moved 0.07 Å)"], "bonding": "shortest distance across 2.38 Å (Cr–Se, the film's atom first); contacts within 1.17 times their covalent radii and 0.7 Å of both atoms' shortest: Cr–Se 23.5 per nm² at 2.38–2.96 Å", "structure": {"cell_A": [[3.366, 3.366, 0.0], [-6.733, 3.366, 0.0], [0.0, 0.0, 43.2]], "symbols": "Se Ta Ta Ta Ta Se Se Ta Ta Ta Ta Se Se Ta Ta Ta Ta Se Se Ta Ta Ta Ta Se Se Ta Ta Ta Ta Se Se Ta Ta Ta Ta Se Al Cr C Cr Al Cr C Cr Al Cr C Cr Al Cr C Cr Al Cr C Cr Al Cr C Cr Al Cr C Cr Al Cr C Cr Al Cr C Cr Al Cr C Cr", "substrate_atoms": 36, "positions_from_the_learned_potential_A": [[-3.37, 5.05, 6.74], [-1.69, 3.36, 7.95], [-3.37, 5.05, 9.55], [-1.68, 3.37, 11.07], [-3.37, 5.05, 12.69], [-1.68, 3.37, 13.91], [-3.37, 5.05, 16.68], [-1.68, 3.37, 17.9], [-3.37, 5.05, 19.52], [-1.68, 3.38, 21.04], [-3.37, 5.06, 22.71], [-1.68, 3.37, 23.81], [-0.0, 1.69, 6.74], [-5.05, 3.36, 7.95], [0.0, 1.68, 9.55], [-5.05, 3.37, 11.07], [0.0, 1.68, 12.69], [-5.05, 3.37, 13.91], [0.0, 1.68, 16.68], [-5.05, 3.37, 17.9], [0.0, 1.68, 19.52], [-5.06, 3.36, 21.04], [-0.0, 1.69, 22.7], [-5.06, 3.37, 23.8], [-3.37, 1.69, 6.74], [1.68, 3.36, 7.95], [-3.37, 1.68, 9.55], [1.68, 3.37, 11.07], [-0.0, 5.05, 12.69], [1.68, 3.37, 13.91], [-0.0, 5.05, 16.68], [1.68, 3.37, 17.9], [-0.0, 5.05, 19.52], [1.68, 3.37, 21.03], [-3.37, 1.68, 22.7], [1.68, 3.38, 23.8], [-4.42, 2.22, 36.46], [-2.62, 6.04, 34.28], [-2.17, 4.48, 33.22], [-4.41, 2.24, 32.13], [-2.6, 6.07, 30.03], [-4.39, 2.24, 27.92], [-2.19, 4.47, 26.85], [-2.64, 6.03, 25.86], [0.29, 0.88, 36.46], [-1.28, 1.33, 34.28], [2.54, 3.13, 33.22], [0.31, 0.89, 32.13], [-1.26, 1.35, 30.03], [0.3, 0.9, 27.93], [2.53, 3.13, 26.87], [-1.27, 1.32, 25.79], [-3.75, 4.92, 36.46], [1.42, 2.0, 34.28], [-4.86, 3.8, 33.22], [-3.73, 4.93, 32.13], [1.43, 2.03, 30.03], [-3.74, 4.92, 27.94], [-4.86, 3.8, 26.88], [1.42, 1.99, 25.79], [-1.73, 2.9, 36.46], [-3.3, 3.35, 34.28], [-2.84, 1.78, 33.22], [-1.71, 2.91, 32.13], [-3.28, 3.37, 30.03], [-1.72, 2.91, 27.92], [-2.83, 1.81, 26.82], [-3.32, 3.36, 25.7], [0.96, 3.57, 36.46], [-0.6, 4.02, 34.28], [-0.15, 2.46, 33.22], [0.98, 3.58, 32.13], [-0.58, 4.05, 30.03], [0.98, 3.6, 27.92], [-0.14, 2.46, 26.84], [-0.61, 4.03, 25.83]], "relaxed_positions_A": [[-3.37, 5.05, 6.74], [-1.69, 3.36, 7.95], [-3.37, 5.05, 9.55], [-1.68, 3.37, 11.07], [-3.37, 5.05, 12.69], [-1.68, 3.37, 13.91], [-3.37, 5.05, 16.68], [-1.68, 3.37, 17.9], [-3.37, 5.05, 19.52], [-1.68, 3.37, 21.03], [-3.35, 5.07, 22.75], [-1.67, 3.39, 23.8], [-0.0, 1.69, 6.74], [-5.05, 3.36, 7.95], [0.0, 1.68, 9.55], [-5.05, 3.37, 11.07], [0.0, 1.68, 12.69], [-5.05, 3.37, 13.91], [0.0, 1.68, 16.68], [-5.05, 3.37, 17.9], [0.0, 1.68, 19.52], [-5.05, 3.37, 21.04], [0.01, 1.69, 22.74], [-5.05, 3.37, 23.83], [-3.37, 1.69, 6.74], [1.68, 3.36, 7.95], [-3.37, 1.68, 9.55], [1.68, 3.37, 11.07], [0.0, 5.05, 12.69], [1.68, 3.37, 13.91], [0.0, 5.05, 16.68], [1.68, 3.37, 17.9], [0.0, 5.05, 19.52], [1.69, 3.37, 21.04], [-3.37, 1.69, 22.72], [1.68, 3.39, 23.8], [-4.44, 2.17, 36.47], [-2.64, 5.99, 34.3], [-2.19, 4.42, 33.23], [-4.42, 2.18, 32.14], [-2.6, 6.03, 30.06], [-4.41, 2.19, 27.96], [-2.19, 4.42, 26.89], [-2.64, 5.98, 25.88], [0.27, 0.82, 36.47], [-1.3, 1.27, 34.3], [2.53, 3.08, 33.23], [0.29, 0.84, 32.14], [-1.26, 1.31, 30.06], [0.29, 0.85, 27.97], [2.53, 3.08, 26.9], [-1.28, 1.26, 25.83], [-3.77, 4.86, 36.47], [1.4, 1.95, 34.3], [-4.88, 3.75, 33.23], [-3.75, 4.88, 32.14], [1.43, 1.99, 30.06], [-3.75, 4.87, 27.98], [-4.87, 3.76, 26.89], [1.4, 1.96, 25.8], [-1.75, 2.84, 36.47], [-3.32, 3.29, 34.3], [-2.86, 1.73, 33.23], [-1.73, 2.86, 32.14], [-3.28, 3.32, 30.06], [-1.74, 2.85, 27.97], [-2.85, 1.74, 26.86], [-3.31, 3.3, 25.76], [0.94, 3.52, 36.47], [-0.62, 3.97, 34.3], [-0.17, 2.4, 33.23], [0.96, 3.53, 32.14], [-0.59, 4.0, 30.06], [0.96, 3.53, 27.97], [-0.16, 2.41, 26.87], [-0.62, 3.97, 25.86]], "largest_force_eV_per_A": 0.059}, "run_times": ["structure search with the learned potential PET-MAD and D3 (76 atoms): 85 s on 16 vCPUs (AMD EPYC).", "r²SCAN+rVV10 relaxation of a slab in our DFT code, 5 runs (36 to 76 atoms): 39 to 300 s each on 16 vCPUs (AMD EPYC, Intel Xeon).", "r²SCAN+rVV10 single point of a slab in our DFT code, 5 runs (36 to 76 atoms): 37 to 249 s each on 16 vCPUs (AMD EPYC, Intel Xeon)."]}